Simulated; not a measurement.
{"formula": "La2Hf2O7", "space_group": "Fd-3m", "property": "point defect", "of": {"defect": "Nb on Hf's site"}, "method": {"name": "HSE06 supercell at one k-point, with the atoms held where r²SCAN left them after a search in PBEsol, and corrected for its size, with a higher spin's energy counted from its closed shell's by a second code", "program": "VASP 6.6.1, with our DFT code for the band gap and the permittivities, our DFT code for the energy of a higher spin against its closed shell, and pydefect 0.10.1 for the correction", "known_error": "Twenty donors' levels were 0.13 eV from measured ones on average, but the eight deeper than 0.1 eV were 0.3 off and the worst 1.2. None of those checks against measurement had a state whose energy was counted from its closed shell's by a second code, as one is here."}, "notes": ["The remaining notes are on the crystal's structure and ground state.", "The gap in r²SCAN is typically 20 to 30% too narrow, by our tests."], "caution": "Some of these results are doubtful; see the notes after them.", "values": {"host_band_gap_eV": 5.98, "stable_charges": null, "transition_levels": [{"charges": "+1/0", "above_valence_band_eV": 4.06, "below_conduction_band_eV": 1.92}, {"charges": "0/-2", "above_valence_band_eV": null, "below_conduction_band_eV": null}, {"charges": "-2/-3", "above_valence_band_eV": 5.14, "below_conduction_band_eV": 0.85}]}, "structure": {"origin_choice": 2, "cell": {"a": 10.773}, "sites": [["La", "16c", 0, 0, 0], ["Hf", "16d", 0.5, 0.5, 0.5], ["O", "8a", 0.125, 0.125, 0.125], ["O", "48f", 0.42, 0.125, 0.125]], "relaxed_in": "r²SCAN", "starting_structure": "a calculated one from the Materials Project"}, "ground_state": {"method": "r²SCAN", "program": "our DFT code", "energy_above_hull_meV_per_atom": 0, "magnetic_order": "none"}, "notes_on_the_results": {"notes": ["Charges from +1 to −3 were calculated, in a supercell of 88 atoms whose images lie 10.8 Å apart. There, at one mean-value k-point, away from Γ, VASP relaxed 15 defect structures with PBEsol, and then, with r²SCAN, the best at each charge that the defect held. A relaxation stops, often at its first step in the second functional, once it is predicted to gain under 4 meV more in the first or 8 meV in the second, and that gain is counted. One that runs out of steps may have up to 50 meV left. The size correction (after Kumagai and Oba) uses a static permittivity of 27.", "VASP then ran HSE06 on five of the defect's structures and on the perfect cell, with the atoms held. Those are the states that were stable in r²SCAN or might become so, and the hybrid hasn't tested any other charge. The valence-band top is the perfect cell's highest level, moved by r²SCAN's step from its k-point to the true top, and the gap of 6.0 eV is HSE06's by our DFT code. These values leave out spin–orbit coupling, which narrows the ground state's gap by 0.06 eV.", "At a charge of −1 it was run only without spin, between two states that have spin. So a lower state there may have been missed, and the level that skips it isn't settled.", "As the Fermi level rises through the gap, the defect's charge seems to go from +1 to 0, then −2, then −3. (+1/0) lies 4.06 eV above the valence-band top and 1.92 eV below the conduction-band bottom. (0/−2) isn't settled, and came out 4.96 eV above the valence-band top and 1.02 eV below the conduction-band bottom. It takes more than one electron at once (negative U), and there the charge −1 lies 0.13 eV higher. (−2/−3) lies 5.14 eV above the valence-band top and 0.85 eV below the conduction-band bottom.", "At a charge of +1, it has 6 O at 2.02 Å, where Hf had 6 O at 2.09 Å. At a charge of 0, with one unpaired electron and 91% of the atoms' spin on one Nb, it has 6 O at 2.10 Å, where Hf had 6 O at 2.09 Å. At a charge of −2, with one unpaired electron and 88% of the atoms' spin on one Nb, it has 6 O at 2.13 to 2.27 Å, where Hf had 6 O at 2.09 Å, and lies 0.3 Å off the site. At a charge of −3, with two unpaired electrons and 77% of the atoms' spin on one Nb, it has 6 O at 2.20 to 2.30 Å, where Hf had 6 O at 2.09 Å, and lies 0.3 Å off the site.", "Where a closed shell's last filled and first empty orbitals lay close in energy and were at least partly localised, our DFT code relaxed it in r²SCAN both without spin and as a triplet. For the charge of −3, where they lay 0.88 eV apart, the triplet was then relaxed in VASP too, and there it lies 0.12 eV lower than the closed shell, and so takes its place. So the spin at −3 is unsure in r²SCAN. Our DFT code then ran HSE06 on both spins, each held at its own structure in r²SCAN. The higher spin's energy is VASP's for the closed shell plus our DFT code's difference, and its atoms' spins are our DFT code's, by Hirshfeld's partition. In HSE06 the triplet at −3 is 0.19 eV lower than the closed shell, and takes its place. No state with opposed spins and no net moment was sought.", "Where Nb has a partly filled d or f shell, its levels are less sure, since its structures and spins are r²SCAN's, and a hybrid too can misplace such a shell. Much of the conduction-band bottom lies on La, whose 4f levels r²SCAN misplaces, so the defect's levels are less sure than usual.", "Each charge's spin was chosen in PBEsol, unless a triplet was run as above, and at a k-point that splits degenerate levels, so a higher one may be the true one. Only the nearest neighbours are listed, so longer bonds may be left out.", "HSE06 often makes so wide a gap too narrow, by a few tenths of an eV or, in the widest, by over 2 eV, so levels may lie further from one edge or both than is given, and one just inside the true gap may be missed.", "The remaining notes are on the crystal's structure and ground state.", "Learned potentials relaxed some other structures of this formula and put them higher, and DFT didn't calculate them, so one may still be lower."]}, "run_times": {"this_property": ["Our DFT code, HSE06 single point with band energies (22 atoms, 16 k-points, bands at 1 k-point): 55 s on 16 vCPUs (AMD EPYC).", "Our DFT code, r²SCAN single point with band energies (22 atoms, 4×4×4 k-mesh, bands at 4 k-points): 9 s on 4 vCPUs (AMD EPYC).", "Our DFT code, r²SCAN DFPT Γ-point phonons, permittivity and Born charges with their ground state (22 atoms, 3×3×3 k-mesh, further k-points of its own for the field's response): 45 s on 16 vCPUs (AMD EPYC).", "pydefect, finite-size charge corrections, 23 runs: 2 to 4 s each on 4 vCPUs, summing to 57 s.", "Our DFT code, r²SCAN relaxation of a supercell's atoms, to compare its spins, 2 runs (88 atoms, 1 k-point): 2.4 min (3 steps) and 15 min (spin-polarised, 8 steps) on 4 vCPUs (Intel Xeon).", "Our DFT code, HSE06 single point of a supercell, to compare its spins, 2 runs (88 atoms, 1 k-point): 4.1 min and 10 min (spin-polarised) on 4 vCPUs (Intel Xeon).", "Its runs, timed or not, include those on the perfect crystal, and the semilocal search for the defect's structures."]}}